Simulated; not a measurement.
{"formula": "C12H12GdNaO12", "space_group": "C222_1", "property": "piezoelectric response", "method": {"name": "r²SCAN+rVV10, from the Berry phases and stresses of strained cells, the Born charges and the vibrations at Γ, at 0 K", "program": "dft", "known_error": "In our tests of r²SCAN on three crystals like wurtzite, d₃₃ was 2 to 20% from the measured one, and a soft crystal's coefficients, or those whose electrons' and atoms' parts largely cancel, can be much further off; none of those tests was on a magnet."}, "notes": ["The remaining notes are on the crystal's structure and ground state.", "The gap in r²SCAN+rVV10 is typically 20 to 30% too narrow, by our tests.", "r²SCAN+rVV10 can choose the wrong magnetic order, or give one to a crystal that really has none."], "caution": "Some of these results are doubtful; see the notes after them.", "structure": {"cell": {"a": 6.807, "b": 30.394, "c": 7.455}, "sites": [["Na", "4b", 0, 0.1405, 0.25], ["Gd", "4b", 0, 0.6949, 0.25], ["H", "8c", 0.1192, 0.104, 0.5963], ["H", "8c", 0.1121, 0.3488, 0.3784], ["H", "8c", 0.1083, 0.0992, 0.9116], ["H", "8c", 0.2225, 0.2899, 0.2281], ["H", "8c", 0.1858, 0.0502, 0.2387], ["H", "8c", 0.1858, 0.0316, 0.7648], ["C", "4b", 0, 0.4144, 0.25], ["C", "4b", 0, 0.4634, 0.25], ["C", "4b", 0, 0.5548, 0.25], ["C", "4b", 0, 0.6036, 0.25], ["C", "8c", 0.0915, 0.2857, 0.3114], ["C", "8c", 0.106, 0.2425, 0.4129], ["C", "8c", 0.1773, 0.4865, 0.2581], ["C", "8c", 0.1778, 0.468, 0.7434], ["O", "8c", 0.0093, 0.1009, 0.5149], ["O", "8c", 0.0403, 0.2416, 0.5693], ["O", "8c", 0.0789, 0.3202, 0.4394], ["O", "8c", 0.1596, 0.3942, 0.2816], ["O", "8c", 0.1616, 0.3755, 0.7506], ["O", "8c", 0.1795, 0.2098, 0.3331]], "relaxed_in": "r²SCAN+rVV10", "starting_structure": "a measured one from the Crystallography Open Database"}, "values": {"largest_longitudinal_e_C_per_m2": null, "largest_longitudinal_d_pC_per_N": null, "largest_shear_d_pC_per_N": null, "size_of_hydrostatic_d_pC_per_N": null, "largest_longitudinal_g_mV_m_per_N": null, "largest_thickness_coupling_k2_percent": null, "largest_shear_thickness_coupling_k2_percent": null, "largest_clamped_film_e31f_C_per_m2": null, "largest_harvesting_figure_GPa": null, "e_C_per_m2": null, "d_pC_per_N": null}, "ground_state": {"method": "r²SCAN+rVV10", "program": "dft", "energy_above_hull_meV_per_atom": 136, "magnetic_order": "ferromagnetic", "kind_of_order_is_decided_in_this_method": false}, "notes_on_the_results": {"notes": ["No reliable coefficients were found. The lowest vibration at Γ has a frequency of 60i cm⁻¹, which is within its error of zero, so the calculation can't tell whether the crystal would distort. That vibration's kinetic energy is 76% C and 22% H.", "The remaining notes are on the crystal's structure and ground state.", "The magnetic order is undecided, since the lowest states are too close to rank with confidence."]}, "run_times": {"this_property": ["r²SCAN+rVV10 finite-difference Γ-point phonons with their ground state (76 atoms, 15 k-points, spin-polarised): 32 min on 16 vCPUs (AMD EPYC).", "r²SCAN+rVV10 single point with Berry-phase polarisation, 115 runs (76 atoms, 48 k-points, spin-polarised): 41 s to 4.4 min each on 16 vCPUs, summing to 2.7 h.", "HSE06 single point (76 atoms, 6 k-points, spin-polarised): 3.3 min on 16 vCPUs (Intel Xeon).", "HSE06 DFPT permittivity and Born charges with their ground state (76 atoms, 6 k-points, further k-points of its own for the field's response, spin-polarised): 7.3 min on 32 vCPUs (AMD EPYC).", "Together these used 57 vCPU-hours."]}}